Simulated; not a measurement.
{"material": "amorphous Si₇₁H₁₉O₁₀ at 2.207 g/cm³", "family": "covalent amorphous films", "design": {"base": "Si", "second": "H", "second_percent": 19, "third": "O", "third_percent": 10, "fourth": null, "fourth_percent": 0, "packing": 97}, "nominal_atomic_percent": {"H": 19.0, "O": 10.0, "Si": 71.0}, "method": "One cell of this glass, which learned potentials quenched from the melt and DFT then relaxed. One cell's values scatter about the glass's. Springs hindered gas molecules from forming while it was hot, and where there is Si they also hinder any O from bonding to C or H. The density is an input. So fast a quench leaves far more dangling bonds than a real film has, and the composition may really crystallise or unmix. VASP then calculated the cells in r²SCAN+rVV10 at one k-point, without spin. A learned potential proposes how the ions follow a strain or a field, and directions in which it slides are pinned. That can leave one cell's modulus a fifth too high. The moduli are Voigt's averages, an upper bound. Neighbours are counted within 0.4 Å of the sum of their covalent radii but not across four-membered rings, and their means are over the atoms other than hydrogen. The mean bond length averages each kind of bond's median, and leaves out bonds to hydrogen. The formation energy is from the elements' crystals and molecules, with no correction. The electrons' responses are plain r²SCAN's. The spectrum is of independent electrons on a finer mesh, with the empty bands raised by HSE06's shift. The index is at 633 nm, from ε∞ in a finite field, with that spectrum's dispersion.", "check_against_measurements": {"summary": "Against measurements on deposited films, at their measured densities, this method's mean error, and its root-mean-square error in a change, were: Young's modulus 15% high and 31% (9 cases, and 4 with no value); index 31% high and 76% (10 cases, and 7 with no value); dielectric constant κ 4% low and 23% (13 cases, and 1 with no value). Over amorphous materials of all sorts, they were 1% high and 2% for 50 bond lengths, and 1% high and 13% for 53 coordination numbers. The index did no better than predicting no change. No formation energy or thermal conductivity was compared.", "properties": {"Young's modulus": {"bar": "missed, with an error in a change of 31%, against a bar of 22% and 143% for predicting no change", "least_change_taken_as_resolved": "37%"}, "dielectric constant κ": {"bar": "missed, with an error in a change of 23%, against a bar of 15% and 40% for predicting no change", "least_change_taken_as_resolved": "27%"}, "mean bond length": {"bar": "missed, with an error in a change of 2.7% among films, against a bar of 2% and 22% for predicting no change", "least_change_taken_as_resolved": "4%"}, "mean coordination number": {"bar": "missed, with an error in a change of 13% (15% among films), against a bar of 10% and 69% for predicting no change", "least_change_taken_as_resolved": "17%"}}, "failed": {"refractive index": "an error in a change of 76%, against a bar of 3.5% and 18% for predicting no change"}}, "atoms_in_the_cell": {"H": 22, "O": 12, "Si": 83}, "density_g_per_cm3": 2.207, "youngs_modulus_gpa": 98.205, "mean_coordination": 3.726, "mean_bond_length_angstrom": 2.242, "formation_energy_ev_per_atom": -0.225, "pressure_gpa": 1.607, "bulk_modulus_gpa": 63.68, "shear_modulus_gpa": 39.504, "failures": [], "structure_from_the_learned_potential": {"cubic_cell_side_angstrom": 12.418, "positions_angstrom": {"H": [[7.62, 5.038, 9.29], [10.15, 3.336, 6.764], [3.153, 7.357, 0.107], [9.696, 4.838, 2.036], [4.624, 9.857, 2.514], [7.552, 7.223, 9.196], [8.603, 2.188, 8.622], [1.216, 5.999, 1.323], [0.527, 6.205, 11.096], [4.468, 10.689, 8.209], [6.405, 2.337, 9.287], [0.78, 6.597, 6.65], [6.594, 12.34, 10.566], [5.05, 1.653, 7.632], [11.389, 6.441, 1.999], [8.917, 2.898, 10.801], [9.702, 7.198, 8.779], [0.653, 7.277, 3.288], [1.1, 11.548, 9.409], [12.052, 10.069, 9.823], [2.179, 4.007, 9.761], [10.186, 9.239, 10.398]], "O": [[1.803, 4.194, 12.246], [12.099, 12.164, 11.317], [0.152, 2.104, 11.99], [11.819, 4.331, 0.739], [10.571, 2.995, 8.908], [0.115, 1.391, 9.357], [9.98, 5.213, 10.086], [10.714, 0.778, 7.484], [12.322, 4.136, 10.486], [10.047, 0.635, 9.969], [11.894, 5.121, 8.158], [2.21, 0.986, 10.915]], "Si": [[9.559, 1.743, 4.413], [4.783, 3.995, 11.575], [6.25, 12.033, 5.336], [5.841, 9.495, 0.191], [9.323, 3.737, 5.607], [5.496, 0.451, 11.431], [7.903, 12.051, 1.944], [6.769, 5.252, 8.095], [7.13, 3.605, 6.494], [1.619, 9.198, 6.26], [3.676, 1.87, 8.161], [3.494, 0.345, 10.017], [5.409, 8.675, 2.984], [11.735, 11.489, 2.157], [0.586, 2.036, 3.255], [2.352, 1.502, 1.722], [2.477, 4.124, 4.883], [4.337, 0.668, 2.595], [2.711, 1.961, 5.95], [2.17, 10.132, 12.129], [10.913, 0.528, 5.878], [9.66, 10.095, 11.495], [10.963, 1.44, 8.905], [10.934, 1.227, 2.576], [4.244, 7.956, 11.708], [3.464, 4.854, 2.796], [0.476, 8.703, 0.439], [6.867, 6.738, 6.308], [7.434, 10.253, 8.671], [9.374, 8.544, 2.407], [1.064, 10.323, 3.328], [3.999, 0.192, 4.871], [5.281, 9.441, 8.252], [7.251, 1.936, 8.128], [6.027, 2.313, 2.413], [10.44, 12.233, 11.335], [7.188, 8.089, 1.606], [3.619, 3.789, 9.519], [2.293, 10.769, 9.837], [10.85, 9.664, 1.027], [11.176, 4.396, 9.393], [10.658, 8.001, 7.967], [6.865, 5.835, 1.323], [2.093, 11.247, 5.177], [5.802, 5.002, 5.191], [3.513, 7.244, 3.098], [0.303, 3.707, 11.97], [1.445, 11.77, 1.208], [6.689, 9.769, 4.649], [4.455, 5.625, 8.417], [3.047, 3.65, 0.755], [8.42, 8.192, 5.521], [11.965, 7.286, 11.329], [12.416, 5.384, 1.899], [3.29, 7.761, 5.381], [2.008, 8.829, 8.587], [10.226, 10.782, 5.451], [0.3, 4.297, 3.958], [7.663, 7.279, 10.683], [10.857, 5.387, 4.992], [8.526, 2.858, 12.224], [9.519, 0.967, 0.752], [7.075, 12.179, 7.468], [3.71, 5.609, 6.175], [10.338, 7.567, 4.288], [9.745, 6.277, 11.345], [5.79, 6.139, 11.726], [3.978, 7.782, 9.34], [7.438, 1.008, 3.77], [1.501, 8.199, 2.452], [12.275, 8.647, 9.48], [5.732, 4.551, 2.931], [8.745, 10.462, 3.524], [11.781, 6.232, 6.943], [9.17, 9.593, 7.183], [11.952, 9.242, 4.978], [7.478, 9.612, 10.96], [5.644, 11.68, 1.041], [5.359, 8.517, 6.175], [0.772, 0.796, 5.278], [0.599, 1.009, 10.864], [6.27, 2.425, 0.001], [8.939, 4.96, 0.762]]}}, "structure_relaxed_by_dft": {"cubic_cell_side_angstrom": 12.418, "positions_angstrom": {"H": [[7.594, 5.016, 9.35], [10.164, 3.305, 6.829], [3.181, 7.457, 0.106], [9.751, 4.731, 2.071], [4.516, 9.811, 2.32], [7.621, 7.214, 9.249], [8.567, 2.24, 8.732], [1.262, 6.05, 1.356], [0.626, 6.323, 11.135], [4.428, 10.666, 8.244], [6.315, 2.131, 9.229], [0.782, 6.533, 6.596], [6.665, 12.305, 10.533], [5.081, 1.584, 7.468], [11.371, 6.484, 1.978], [8.969, 2.838, 10.816], [9.709, 7.039, 8.704], [0.626, 7.182, 3.282], [1.066, 11.544, 9.508], [12.009, 10.058, 9.665], [2.239, 3.9, 9.698], [10.278, 9.234, 10.435]], "O": [[1.889, 4.395, 12.172], [12.319, 12.38, 11.6], [0.225, 2.341, 11.823], [11.875, 4.47, 0.644], [10.615, 2.968, 9.047], [0.205, 1.362, 9.298], [10.002, 5.22, 10.119], [10.722, 0.809, 7.519], [0.016, 4.36, 10.365], [10.263, 0.574, 10.067], [11.778, 5.049, 8.027], [2.344, 1.132, 10.848]], "Si": [[9.442, 1.705, 4.454], [4.821, 3.951, 11.552], [6.089, 12.112, 5.354], [5.918, 9.468, 0.147], [9.32, 3.692, 5.67], [5.543, 0.401, 11.377], [7.806, 12.004, 2.017], [6.81, 5.26, 8.116], [7.14, 3.579, 6.575], [1.622, 9.22, 6.349], [3.743, 1.823, 8.067], [3.556, 0.321, 9.956], [5.339, 8.72, 2.941], [11.76, 11.461, 2.243], [0.527, 2.027, 3.214], [2.188, 1.546, 1.545], [2.433, 4.143, 4.873], [4.172, 0.639, 2.469], [2.639, 1.968, 5.913], [2.307, 10.252, 12.295], [10.813, 0.51, 5.911], [9.757, 10.098, 11.526], [11.028, 1.432, 8.934], [10.857, 1.181, 2.647], [4.375, 7.85, 11.72], [3.442, 4.89, 2.803], [0.52, 8.783, 0.441], [6.835, 6.735, 6.295], [7.409, 10.339, 8.668], [9.361, 8.544, 2.474], [0.781, 10.159, 3.532], [3.862, 0.207, 4.775], [5.297, 9.448, 8.267], [7.284, 1.837, 8.124], [5.907, 2.275, 2.36], [10.541, 12.246, 11.487], [7.185, 8.066, 1.652], [3.694, 3.724, 9.469], [2.261, 10.771, 9.972], [10.857, 9.646, 1.091], [11.181, 4.429, 9.368], [10.635, 7.896, 7.918], [6.906, 5.792, 1.383], [1.988, 11.252, 5.151], [5.802, 4.934, 5.217], [3.474, 7.276, 3.119], [0.387, 3.943, 11.859], [0.998, 11.99, 0.678], [6.493, 9.879, 4.64], [4.484, 5.621, 8.418], [3.046, 3.727, 0.729], [8.458, 8.159, 5.597], [12.0, 7.346, 11.346], [0.014, 5.461, 1.879], [3.277, 7.763, 5.414], [2.045, 8.842, 8.665], [10.139, 10.746, 5.591], [0.276, 4.284, 3.898], [7.729, 7.308, 10.739], [10.811, 5.314, 4.917], [8.533, 2.819, 12.23], [9.453, 0.925, 0.827], [7.538, 12.178, 7.183], [3.711, 5.591, 6.182], [10.331, 7.513, 4.319], [9.79, 6.267, 11.401], [5.874, 6.07, 11.753], [4.022, 7.772, 9.37], [7.301, 1.019, 3.784], [1.433, 8.195, 2.488], [12.264, 8.612, 9.423], [5.71, 4.521, 2.949], [8.661, 10.4, 3.676], [11.771, 6.177, 6.838], [9.135, 9.554, 7.298], [11.878, 9.173, 5.184], [7.563, 9.671, 10.939], [5.563, 11.625, 1.0], [5.355, 8.527, 6.184], [0.683, 0.815, 5.285], [0.747, 1.209, 10.802], [6.274, 2.372, 12.402], [8.981, 4.908, 0.805]]}}, "run_times": ["melt and quenches on learned NEPs in LAMMPS, and an anneal on PET-MAD-S 1.6, 6 runs (114 to 117 atoms): 5,055 to 6,121 s each on 4 vCPUs (AMD EPYC).", "r²SCAN+rVV10 relaxation in VASP, 6 runs (114 to 117 atoms): 396 to 1,560 s each on 16 vCPUs (AMD EPYC, Intel Xeon).", "r²SCAN response to a field in VASP, 4 runs (114 to 117 atoms): 1,115 to 2,680 s each on 16 vCPUs (AMD EPYC, Intel Xeon).", "r²SCAN+rVV10 force constants in VASP, 4 runs (114 to 117 atoms): 701 to 1,485 s each on 16 vCPUs (AMD EPYC).", "r²SCAN+rVV10 elastic constants in VASP, 6 runs (114 to 117 atoms): 1,158 to 1,615 s each on 16 vCPUs (AMD EPYC).", "HSE06 levels in VASP, 4 runs (114 to 117 atoms): 97 to 164 s each on 16 vCPUs (AMD EPYC).", "r²SCAN optical spectrum in VASP, 4 runs (114 to 117 atoms): 625 to 1,355 s each on 16 vCPUs (AMD EPYC, Intel Xeon).", "r²SCAN response to a field in VASP (again, by damped steps, as the Born charges had missed their sum rule) (114 atoms): 14,431 s on 16 vCPUs (AMD EPYC)."]}